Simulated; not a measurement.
{"formula": "Zr12TiIn3", "space_group": "P4/mmm", "property": "electric field gradients and quadrupole couplings", "method": {"name": "r²SCAN", "program": "dft", "known_error": "In our tests on 74 crystals, 83 quadrupole couplings of various elements lay typically 10% from the measured ones, and within 25% four times in five, though small ones can be far off."}, "notes": ["The gradients are for atoms at rest. Vzz is the tensor's principal value of largest size. A coupling is the size of eQVzz/h, for the isotope's tabulated quadrupole moment Q (Stone, IAEA, INDC(NDS)-0833, 2021). A site's number counts its element's sites in the structure's order.", "Spin–orbit coupling is left out, which can move the gradients at and beside In. In our tests it moved some heavy elements' by next to nothing, and Bi's in Bi₂Se₃ by over half."], "caution": "Some of these results are doubtful; see the notes after them.", "structure": {"cell": {"a": 4.46, "c": 17.895}, "sites": [["Zr", "1a", 0, 0, 0], ["Zr", "1b", 0, 0, 0.5], ["Zr", "2g", 0, 0, 0.2519], ["Zr", "4i", 0, 0.5, 0.1221], ["Zr", "4i", 0, 0.5, 0.3752], ["Ti", "1c", 0.5, 0.5, 0], ["In", "1d", 0.5, 0.5, 0.5], ["In", "2h", 0.5, 0.5, 0.2494]], "relaxed_in": "r²SCAN", "starting_structure": "a calculated one from the Alexandria database"}, "values": {"sites": {"Zr1": {"Vzz_1e21_V_per_m2": 4.91, "asymmetry": 0.0, "isotope": "91Zr", "quadrupole_coupling_size_MHz": 20.9, "highest_NQR_line_MHz": 6.26}, "Zr2": {"Vzz_1e21_V_per_m2": -1.81, "asymmetry": 0.0, "isotope": "91Zr", "quadrupole_coupling_size_MHz": 7.71, "highest_NQR_line_MHz": 2.31}, "Zr3": {"Vzz_1e21_V_per_m2": -2.48, "asymmetry": 0.0, "isotope": "91Zr", "quadrupole_coupling_size_MHz": 10.6, "highest_NQR_line_MHz": 3.17}, "Zr4": {"Vzz_1e21_V_per_m2": -1.67, "asymmetry": 0.68, "isotope": "91Zr", "quadrupole_coupling_size_MHz": 7.1, "highest_NQR_line_MHz": 1.98}, "Zr5": {"Vzz_1e21_V_per_m2": -3.03, "asymmetry": 0.03, "isotope": "91Zr", "quadrupole_coupling_size_MHz": 12.9, "highest_NQR_line_MHz": 3.86}, "Ti": {"Vzz_1e21_V_per_m2": -2.06, "asymmetry": 0.0, "isotope": "49Ti", "quadrupole_coupling_size_MHz": 12.3, "highest_NQR_line_MHz": 2.64}, "In1": {"Vzz_1e21_V_per_m2": 0.51, "asymmetry": 0.0, "Vzz_axis": "along c", "isotope": "115In", "quadrupole_coupling_size_MHz": 9.57, "highest_NQR_line_MHz": 1.59}, "In2": {"Vzz_1e21_V_per_m2": 2.23, "asymmetry": 0.0, "Vzz_axis": "along c", "isotope": "115In", "quadrupole_coupling_size_MHz": 41.6, "highest_NQR_line_MHz": 6.94}}}, "ground_state": {"method": "r²SCAN", "program": "dft", "energy_above_hull_meV_per_atom": 24, "magnetic_order": "none"}, "notes_on_the_results": {"notes": ["At In1, a coarser mesh of k-points changes the gradient by 9%.", "By Löwdin's projections, In1's p orbital along the axis of Vzz holds 0.89 electrons, and the two across it 0.90 each on average; In2's p orbital along the axis of Vzz holds 0.89 electrons, and the two across it 0.91 each on average. These counts move charge from anions to cations, so they compare only between sites with like neighbours, and to about 0.03 electron. In our tests an imbalance of under 0.2 electron followed the gradient poorly.", "At Zr1, Zr2, Zr3, Zr4, Zr5 and Ti, a coarser mesh of k-points may change the gradient by up to a quarter, or by 0.04 × 10²¹ V/m² where it is small."]}, "run_times": {"this_property": ["r²SCAN single point with electric field gradients (16 atoms, 588 k-points): 21 s on 16 vCPUs (AMD EPYC).", "r²SCAN single point with electric field gradients (16 atoms, 256 k-points): 34 s on 4 vCPUs (AMD EPYC).", "r²SCAN single point (16 atoms, 676 k-points): 28 s on 16 vCPUs (AMD EPYC).", "Together these used 15 vCPU-minutes."]}}